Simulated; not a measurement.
{"step": "Ru(C2H5)Cp(CO)2* → Ru(CH3CH)Cp(CO)2* + H*", "abbreviations": {"Cp": "cyclopentadienyl, C5H5"}, "face": "Ru(0001)", "about": "Part of a network of reactions for the thermal atomic layer deposition of Ru on itself. The slab was cut from the crystal at rev-vdW-DF2's lattice (a = 2.711, c = 4.276 Å), and is 6.4 Å thick, with its lowest 50% of atoms held. In rev-vdW-DF2's tests of this slab with Cl, CO and an adatom, a finer k-mesh than the energies' moved an energy of adsorption by up to 0.01 eV (0.5%), a wider cell (where the site was the same) by 0.01 eV (0.6%), and more held layers by 0.07 eV (3.3%), where the percentages are of those energies' mean size.", "method": "Plane-wave PAW DFT in our DFT code. rev-vdW-DF2 made the structures and vibrations, from starts that learned potentials proposed, and r²SCAN+rVV10, optB88-vdW and RPBE are single points on those structures. optB88-vdW is close kin to rev-vdW-DF2, so their agreement shows little, and RPBE has no dispersion, so it binds large fragments too weakly. A star marks what is adsorbed. Each fragment is alone in its cell on a clean face, where a film that grows is crowded and rough. Energies are electronic, with no zero-point energy unless they say so. The slab is Ru100, with its lowest 50 atoms held, in a cell of 1.59 nm² by 25 Å, with a dipole correction. Its k-mesh is 2×2 shifted for structures and 3×3 shifted for energies, which are extrapolated from a Gaussian smearing of 0.2 eV. Each energy had a search for lower electronic states. rev-vdW-DF2's also tested for a magnet, and the other methods have spin only where it found one. Wavenumbers are with the slab held still, so by the reduced mass the stretch of a bond to one of its atoms is too low, by up to about half where that atom is much the lighter. Reactants and products are each at their lowest found, and apart, from runs that aren't among those timed here. For a metal complex that any cycle doses, a whole silane, H2, O2, O3 and N2O, that is only among the forms in which it lands from the gas. Free molecules and solids were relaxed in rev-vdW-DF2 too, in cells and meshes of their own, and each method has one cutoff for them and the slab. Atoms count as bonded within 1.22 times the sum of their covalent radii plus 0.1 Å, and hollows of different stacking aren't told apart.", "search": "The learned potential PET-MAD began 18 scans and 40 guesses with the bonds half made, and refined the lowest, which it also tried at 24 other places. Another learned potential climbed from 32 copies of the lowest tops. DFT tried 4 of the lowest paths, and a lower one may exist. Moves between sites and conformers are taken to be faster than the step. One calculator jumped between all these structures, which is the likely cause of any warning on its trajectory's energy.", "known_errors": ["Against 15 barriers of small molecules on Ru, Rh, Ir and NiAl, derived from measurements (three are those of functionals that match molecular beams, one of them RPBE), the mean absolute error was 0.41 eV (46% of the mean size) in rev-vdW-DF2, 0.50 (55%) in r²SCAN+rVV10, 0.35 (39%) in optB88-vdW and 0.16 (18%) in RPBE. On average rev-vdW-DF2 put the 7 from the gas 0.56 eV (77%) too low, the 5 splittings on the surface 0.29 eV (31%) too low and the 3 recombinations 0.28 eV (22%) too high. In rev-vdW-DF2, 29 differences between them of over 0.2 eV (0.87 on average) were 58% off, and 86% had the right sign. So rev-vdW-DF2 missed our pass mark (0.2 eV and 25%, with differences under 50% off and 85% right in sign). RPBE met it. Trends between faces are barely tested. No measured case had a halogen, a precursor or a large ligand, or was on Mo or a silicide.", "In all 26 whole reactions that were checked against tabulated enthalpies (of metal halides, carbonyls and RuO₄), all four methods put the way from the gaseous precursor to the film too far uphill, by a mean 1.6 to 1.9 eV a molecule (47% to 57% of the mean size). Their spread doesn't show this error, and how it's shared among the steps is unknown.", "A random 162 steps were searched again on PET-MAD alone, about three times as hard and from another seed. In rev-vdW-DF2 its top was over 0.1 eV lower (about 14% of a typical barrier) in 24, and that much higher in 11. Only 10 of the lower ones were converged saddles that lead to the products, and those were at most 0.5 eV lower.", "As a test of the program alone, VASP made r²SCAN+rVV10 single points on the same structures for 1099 steps of smaller fragments without spin. Its barriers differed from our DFT code's by a mean 0.004 eV (0.6% of their mean size), and by at most 0.03."], "outcome": "The top is a saddle that was converged on DFT's forces, with a negative curvature along its mode. DFT relaxations from its two sides gave the structures before and after it. Those could stop at 0.05 eV/Å, so either may be a shelf and no true minimum.", "top_above_the_reactants_eV": {"rev-vdW-DF2": 0.29, "r²SCAN+rVV10": 0.25, "optB88-vdW": 0.35, "RPBE": 0.46, "range": "0.21 eV, 62% of their mean size (0.10 eV without RPBE)"}, "top_above_the_free_molecule_eV": {"rev-vdW-DF2": -2.53, "r²SCAN+rVV10": -3.06, "optB88-vdW": -2.29, "RPBE": 0.12, "range": "3.18 eV, 159% of their mean size (0.77 eV without RPBE)", "signs": "differ, but only by RPBE's"}, "rates": {"about": "By transition-state theory, at kT/h over the highest in free energy of the top and the two sides, with no tunnelling, diffusion or count of equivalent paths. Where two fragments meet, a constant is per site, and is to be multiplied by both coverages. The adsorbate's atoms vibrate harmonically on a rigid slab, with imaginary modes and those under 50 cm⁻¹ raised to that, which understates the entropy of what is loosely bound.", "°C": [200, 300, 400], "forward": {"rev-vdW-DF2_zero_point_change_to_the_top_eV": -0.17, "rev-vdW-DF2_prefactor_over_the_top_at_300_°C_per_s": "6.4e+12", "log10_rate_constant_per_s": {"rev-vdW-DF2": [11.5, 11.8, 12.0], "r²SCAN+rVV10": [11.9, 12.1, 12.3], "optB88-vdW": [10.8, 11.2, 11.5], "RPBE": [9.7, 10.3, 10.7], "range": [2.2, 1.8, 1.6], "range_without_RPBE": [1.1, 0.9, 0.8]}}, "from_the_gas": {"about": "Of an ideal gas that is trapped at every collision, and then either leaves or takes this step, on 15 sites a nm².", "collisions_per_site_and_s_at_10_Pa": [5100.0, 4600.0, 4300.0], "log10_chance_per_collision": {"rev-vdW-DF2": [0.0, 0.0, 0.0], "r²SCAN+rVV10": [0.0, 0.0, 0.0], "optB88-vdW": [0.0, 0.0, 0.0], "RPBE": [-6.4, -6.4, -6.3], "range": [6.4, 6.4, 6.3], "range_without_RPBE": [0.0, 0.0, 0.0]}}}, "in_rev-vdW-DF2": {"apart": {"Ru(C2H5)Cp(CO)2*": "Ru to 3 Ru; C to 3 Ru (×2); O to 1 Ru (×2)", "Ru(CH3CH)Cp(CO)2*": "Ru to 3 Ru; C to 2 Ru; H to 1 Ru; C to 3 Ru (×2); O to 1 Ru (×2)", "H*": "H to 3 Ru"}, "along_the_path": {"before": {"eV_against_the_top_on_the_structures_mesh": -0.15, "parting_C2–H3_Å": 1.1, "bonded": "Ru to 3 Ru; C to 3 Ru; O to 1 Ru (×2); C to 1 Ru"}, "top": {"eV_against_the_top_on_the_structures_mesh": 0.0, "parting_C2–H3_Å": 1.46, "bonded": "Ru to 3 Ru; C to 1 Ru (×2); H to 1 Ru; C to 3 Ru; O to 1 Ru"}, "after": {"eV_against_the_top_on_the_structures_mesh": -0.4, "parting_C2–H3_Å": 2.31, "bonded": "Ru to 3 Ru; C to 1 Ru (×2); H to 3 Ru; C to 3 Ru; O to 1 Ru"}}, "at_the_top": {"bonds_to_the_slab_Å": {"Ru1–Ru(s)": [2.68, 2.79, 2.86], "C2–Ru(s)": [2.21], "H3–Ru(s)": [1.74], "C19–Ru(s)": [2.04, 2.15, 2.15], "O20–Ru(s)": [2.19], "C21–Ru(s)": [1.94]}, "own_bonds_Å": {"Ru1–C2": 2.17, "C2–C5": 1.51, "Ru1–C9": 2.22, "Ru1–C11": 2.27, "C9–C11": 1.43, "Ru1–C13": 2.29, "C11–C13": 1.42, "Ru1–C15": 2.29, "C13–C15": 1.43, "Ru1–C17": 2.23, "C9–C17": 1.44, "C15–C17": 1.42, "Ru1–C19": 2.17, "C19–O20": 1.27, "Ru1–C21": 2.08, "C21–O22": 1.22}, "bader_charge_e": -0.85, "bader_charges_e": {"Ru1": 0.67, "C2": -0.26, "C5": 0.02, "C9": -0.1, "C11": -0.08, "C13": -0.08, "C15": -0.09, "C17": -0.09, "C19": 0.31, "O20": -1.06, "C21": 0.59, "O22": -1.12}, "work_function_eV": {"clean": 5.29, "with_it": 4.31}, "d_band_centre_of_the_bonded_atoms_when_clean_eV": -1.46, "largest_move_of_a_slab_atom_Å": 0.34, "wavenumbers_cm-1": "719i 46 48 69 75 112 132 136 159 184 193 224 250 287 290 311 324 335 337 349 376 396 413 490 510 536 552 568 575 803 813 814 826 849 904 914 941 981 987 1001 1030 1043 1048 1076 1105 1244 1246 1330 1337 1344 1353 1389 1402 1410 1415 1556 1567 2864 2932 2962 2964 3123 3134 3141 3151 3158", "structure_Å": "Ru1 0.00 0.00 2.40; C2 0.32 -2.14 2.48; H3 0.02 -3.17 1.48; H4 -0.53 -2.51 3.08; C5 1.63 -2.64 3.05; H6 1.77 -2.24 4.07; H7 2.52 -2.32 2.46; H8 1.66 -3.74 3.11; C9 0.74 0.50 4.43; H10 1.71 0.15 4.78; C11 -0.52 -0.15 4.61; H12 -0.69 -1.11 5.09; C13 -1.52 0.65 3.99; H14 -2.57 0.40 3.90; C15 -0.89 1.83 3.45; H16 -1.39 2.63 2.92; C17 0.50 1.73 3.72; H18 1.26 2.45 3.43; C19 -1.72 -0.92 1.45; O20 -2.63 -1.48 2.13; C21 1.97 0.23 1.78; O22 3.07 0.30 2.31; Ru(s) 1.16 0.53 0.05; Ru(s) -0.15 -1.87 0.33; Ru(s) -1.57 0.58 0.08; Ru(s) -2.99 -1.88 0.01"}}, "notes": ["Whatever has over nine atoms other than H is in a wider cell than the rest. Each energy is taken against its own cell's clean slab."], "run_times": ["a search for a fragment's poses with the learned potential PET-MAD (122 atoms): 853 s on 16 vCPUs (AMD EPYC).", "a search for a step's saddles with the learned potential PET-MAD (122 atoms): 902 s on 16 vCPUs (AMD EPYC).", "rev-vdW-DF2 search for a saddle and its ends in our DFT code, with the learned potential PET-MAD choosing the steps, 2 runs (122 atoms): 1,320 to 1,558 s each on 16 vCPUs (AMD EPYC).", "rev-vdW-DF2 relaxation of a slab in our DFT code (100 atoms): 82 s on 16 vCPUs (AMD EPYC).", "rev-vdW-DF2 single point on a slab in our DFT code, with a search for lower electronic states, 3 runs (100 to 122 atoms): 47 to 798 s each on 16 vCPUs (AMD EPYC).", "r²SCAN+rVV10 single point on a slab in our DFT code, with a search for lower electronic states, 2 runs (100 to 122 atoms): 266 to 315 s each on 16 vCPUs (AMD EPYC).", "optB88-vdW single point on a slab in our DFT code, with a search for lower electronic states, 2 runs (100 to 122 atoms): 78 to 143 s each on 16 vCPUs (AMD EPYC).", "RPBE single point on a slab in our DFT code, with a search for lower electronic states, 2 runs (100 to 122 atoms): 54 to 84 s each on 16 vCPUs (AMD EPYC).", "searches for saddles and their ends with a learned potential, and not DFT (122 atoms): 23 s on one shared H100.", "rev-vdW-DF2 force constants of an adsorbate by finite differences in our DFT code, 4 runs (122 atoms): 879 to 1,179 s each on 16 vCPUs (AMD EPYC)."]}